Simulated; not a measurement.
{"formula": "C20H20S2", "space_group": "P-1", "property": "relaxed structure and formation energy", "method": {"name": "r²SCAN+rVV10", "program": "dft", "known_error": "On molecular and organic crystals with hydrogen in our tests, none with a Hubbard U, it put 14 formation energies 0.1 eV per atom below their measured enthalpies, and made volumes 5% too small, on average. Its competing phases and elements may have used any of our builds. Put on one zero, their energies agreed within 0.13 meV per atom in nine of ten, but about one magnetic run in fifty ended in another state."}, "notes": ["DFT took every step of the relaxation. No distortion of lower symmetry was looked for, except any that an order of spins or orbitals brings, so the crystal may be unstable against one.", "The hull is built from a list of measured and predicted phases of these elements, in the same method. Most of those were relaxed by a learned potential and then loosely by DFT, which in a few left the potential's cell as it was.", "The formation energy leaves out zero-point energy, which matters with so much hydrogen.", "The cohesive energy is relative to free atoms, and not to free molecules.", "An organic compound can lie far above the hull and still keep, since its bonds change only over high barriers.", "The groups are judged by their atoms' distances, and leave out bonds to metals.", "A label such as C1 counts that element's sites, in the structure's order.", "The formation energy is relative to graphite, H₂ molecules and orthorhombic S₈.", "Our list of phases has no other structure of this formula, so none was compared.", "In a crystal of molecules, the gap in r²SCAN+rVV10 was typically 35 to 45% narrower than by G₀W₀ in our tests."], "caution": "Some of these results are doubtful; see the notes after them.", "values": {"formation_energy_eV_per_atom": -0.05, "energy_above_hull_meV_per_atom": 103, "cohesive_energy_eV_per_atom": 4.98, "band_gap_eV": 2.81, "gap_is_direct": true, "least_direct_gap_eV": 2.81, "density_g_per_cm3": 1.37, "volume_Å3_per_atom": 9.35, "magnetic_order": "none", "covalent_groups_of_non_metals_per_formula_unit": {"C20H20S2": 1}, "dimensions_of_bonding": 0, "is_polar": false, "nearest_neighbours_Å": {"C–H": 1.08, "C–C": 1.38, "C–S": 1.73}, "neighbours": {"C1, C2 and C3": "1 H at 1.08 to 1.09 Å and 2 C at 1.38 to 1.41 Å (C–C–C 119 to 122°)", "C4 and C7": "3 C at 1.39 to 1.50 Å", "C5 and C8": "2 H at 1.09 to 1.10 Å (106 to 107° apart) and 2 C at 1.50 to 1.53 Å (C–C–C 112 to 113°)", "C6 and C10": "2 C at 1.38 to 1.42 Å (114 to 122° apart) and 1 S at 1.73 to 1.75 Å", "C9": "3 H at 1.09 Å and 1 C at 1.52 Å", "H1, H2, H3, H4, H5, H6, H7, H8, H9 and H10": "1 C at 1.08 to 1.10 Å", "S": "2 C at 1.73 and 1.75 Å (91° apart)"}, "lowest_mixture_of_other_formulas": [{"formula": "CH4", "space_group": "I-43m", "share_of_atoms": 0.595, "formation_energy_eV_per_atom": -0.258, "structure_is_from": "the Materials Project"}, {"formula": "C", "share_of_atoms": 0.357}, {"formula": "S", "share_of_atoms": 0.048}], "energy_above_that_mixture_meV_per_atom": 103}, "measured": ["Measured at 300 K: a = 4.683 Å, b = 7.453 Å, c = 12.480 Å, α = 76.95°, β = 85.20° and γ = 84.36° (Minemawari et al., Chemistry of Materials, 2017; COD 4002739). The relaxed volume is 6.8% smaller. In the measured cell, the relaxed fractional coordinates put every atom but H within 0.15 Å of its measured place, and every H within 0.29 Å. A measured place of H is often rough, above all where it was found with X-rays, which hardly see H and put it too near the atom that it is bonded to.", "Measured: volume 10.03 Å³/atom (300 K, diffraction)."], "structure": {"cell": {"a": 4.493, "b": 7.198, "c": 12.607, "alpha": 77.5, "beta": 84.03, "gamma": 81.85}, "sites": [["C", "2i", 0.0312, 0.1215, 0.1352], ["C", "2i", 0.0954, 0.6859, 0.7281], ["C", "2i", 0.0877, 0.4483, 0.2167], ["C", "2i", 0.1271, 0.8496, 0.7679], ["C", "2i", 0.1491, 0.1322, 0.612], ["C", "2i", 0.2165, 0.2557, 0.0792], ["C", "2i", 0.2466, 0.4216, 0.1185], ["C", "2i", 0.3181, 0.9963, 0.7033], ["C", "2i", 0.3364, 0.2838, 0.5461], ["C", "2i", 0.4432, 0.5367, 0.0452], ["H", "2i", 0.0086, -0.0042, 0.1037], ["H", "2i", 0.0607, 0.8001, 0.3527], ["H", "2i", 0.0802, 0.0476, 0.5584], ["H", "2i", 0.1063, 0.5749, 0.248], ["H", "2i", 0.2217, 0.6644, 0.6526], ["H", "2i", 0.215, 0.3768, 0.4798], ["H", "2i", 0.3884, 0.0797, 0.7572], ["H", "2i", 0.399, 0.3739, 0.5978], ["H", "2i", 0.5246, 0.9245, 0.6681], ["H", "2i", 0.5454, 0.2167, 0.5104], ["S", "2i", 0.4305, 0.2465, 0.9562]], "relaxed_in": "r²SCAN+rVV10", "before_relaxation": {"source": "a measured one from the Crystallography Open Database", "space_group": "P-1", "cell": {"a": 4.683, "b": 7.453, "c": 12.48, "alpha": 76.95, "beta": 85.2, "gamma": 84.36}, "sites": [["C", "2i", 0.0395, 0.1269, 0.1337], ["C", "2i", 0.0753, 0.6942, 0.7301], ["C", "2i", 0.1025, 0.4384, 0.2157], ["C", "2i", 0.1083, 0.8522, 0.7706], ["C", "2i", 0.1481, 0.1351, 0.6191], ["C", "2i", 0.2233, 0.2587, 0.0778], ["C", "2i", 0.253, 0.419, 0.1182], ["C", "2i", 0.3022, 0.9958, 0.7064], ["C", "2i", 0.3304, 0.2856, 0.5575], ["C", "2i", 0.4464, 0.5339, 0.0445], ["H", "2i", 0.0178, 0.0242, 0.1054], ["H", "2i", 0.0209, 0.809, 0.3466], ["H", "2i", 0.0833, 0.0716, 0.5669], ["H", "2i", 0.1214, 0.5409, 0.2446], ["H", "2i", 0.1766, 0.6791, 0.665], ["H", "2i", 0.2201, 0.3696, 0.5032], ["H", "2i", 0.3752, 0.0593, 0.757], ["H", "2i", 0.3916, 0.3513, 0.6083], ["H", "2i", 0.4652, 0.9345, 0.672], ["H", "2i", 0.4959, 0.2318, 0.5218], ["S", "2i", 0.4287, 0.2553, 0.9549]]}}, "notes_on_the_results": {"notes": ["Its volume ends 7% smaller than in the measured structure from which it began. The calculation leaves out thermal and zero-point expansion.", "The strongest bonds, judged by their lengths, form separate C₂₀H₂₀S₂ groups, and the shortest contact between those is H–H at 1.99 Å. Between atoms other than H it is C–C at 3.44 Å.", "Started from a learned potential's guess instead, DFT ends with 28 of the 42 atoms over 0.15 Å from the places that are given, by up to 0.60 Å for H, in a cell that is strained by up to 11%. That is 6 meV lower for all 42 atoms together, though on another k-mesh.", "No moments survive from a start with parallel spins.", "The band gap is direct, at the zone-boundary point k = (0.5, 0.5, 0). The valence bands are as high at the zone-boundary point k = (0.5, 0, 0.5), to within 0.01 eV. Here k is in the reciprocal axes of the conventional cell."]}, "run_times": {"relaxation_and_ground_state": ["The learned potential PET-MAD, first guess at the structure, which DFT may not use (42 atoms): 35 s on 4 vCPUs (AMD EPYC).", "r²SCAN+rVV10 single point, 2 runs (42 atoms, 24 k-points, spin-polarised): 8 to 11 s each on 16 vCPUs (AMD EPYC).", "r²SCAN+rVV10 relaxation, 7 runs (42 atoms): from 9 s (30 k-points, 2 steps) to 30 s (30 k-points, 12 steps) on 16 vCPUs (AMD EPYC), summing to 2.0 min.", "r²SCAN+rVV10 single point with band energies, 3 runs (42 atoms, 30 k-points): from 9 s (bands at 15 k-points) to 14 s (bands at 131 k-points) on 16 vCPUs (AMD EPYC), summing to 33 s.", "Together these used 48 vCPU-minutes."]}}